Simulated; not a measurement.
{"series": "H₂ molecules in amorphous In–Ga–Zn oxide (In:Ga:Zn = 4:1:1)", "what_changes": "the site", "about": "These values are gathered from the members' own records, and the series may have further members that aren't given here. A pair of members is compared in the methods that have both. The methods disagree on it if two put it in opposite orders, each by more than any stated margin, and it's otherwise too close to tell if one is within that margin. Signs are counted likewise. A percentage is null where the mean size is within the margin. Agreement between methods doesn't show that they're right.", "quantities": [{"quantity": "the formation energy at charge 0, where H₂ stays whole, in eV", "methods_and_checks": ["Plane-wave PAW DFT, in periodic amorphous cells of about 72 metal atoms that a learned potential quenched and r²SCAN relaxed. r²SCAN found the structures, and the hybrids are single points there. DD-PBE0 has 1/ε∞ of exact exchange, and HISS is a double range-separated hybrid. \"HSE06, relaxed\" is no single point, but has each structure converged again in HSE06. At each charge DFT relaxed starting structures about the site, and for a full shell that stayed there a learned potential proposed more. The lowest form at the site was taken, which needn't be the lowest in the cell. Where hops were searched, it then settled, step by step, into any lower minimum that it reaches with its electrons kept, either over less than 0.2 eV or, if that minimum is no hop away, by a way no higher than its lowest hop. Values are for the settled form unless they say otherwise. Only intact H₂ was searched, and a split pair may lie lower. Its turning is treated as a harmonic vibration, which is crude in a wide void. A formation energy has the Fermi level at the conduction edge, counts O from ½O₂ and H from ½H₂ at rest, and has Kumagai and Oba's correction for a charge's images. A level (q/q′) is the Fermi level at which those charges tie. Levels are counted from the same method's conduction edge in the perfect cell, with its atoms at rest, so a negative one is in the gap and a positive one in the band. A site that has no such form, as one that traps nothing, has no value. From each method's conduction edge, 29 levels lay on average 0.57 eV higher in r²SCAN than in the RPA with G₀W₀'s edge, and 0.40 higher in HSE06 (19 and 14% of G₀W₀'s gap). DD-PBE0's and HISS's differed from the RPA's by 2 and 5% of it (root mean squares), though their gaps are 17% wider. In a larger sample r²SCAN's offset from the RPA was about 60% greater in Ga₂O₃ than in In-rich films, and HSE06's 35% (from seven and eight levels), so both probably understate a fall in levels with Ga. Shallow forms may ionise in a larger cell, and are commonest in films with little Ga. We found no measured energy of H₂ in such a film, so that is unchecked. In crystalline ZnO, r²SCAN's harmonic H–H stretch was 1.4% under the one that measured lines imply."], "members": [{"member": "cell 1, site 143", "r²SCAN": 0.16, "HSE06": 0.26, "DD-PBE0": 0.25, "HISS": 0.16}, {"member": "cell 2, site 165", "r²SCAN": 0.22, "HSE06": 0.3, "DD-PBE0": 0.29, "HISS": 0.2, "HSE06, relaxed": 0.31}, {"member": "cell 3, site 86", "r²SCAN": 0.25, "HSE06": 0.36, "DD-PBE0": 0.35, "HISS": 0.31, "HSE06, relaxed": 0.36}, {"member": "cell 5, site 124", "r²SCAN": -0.05, "HSE06": 0.05, "DD-PBE0": 0.05, "HISS": 0.01, "HSE06, relaxed": 0.06}, {"member": "cell 6, site 121", "r²SCAN": 0.03, "HSE06": 0.14, "DD-PBE0": 0.13, "HISS": 0.09, "HSE06, relaxed": 0.14}, {"member": "cell 7, site 91", "note": "Its defect led to a lower form of the cell.", "r²SCAN": 0.34, "HSE06": 0.45, "DD-PBE0": 0.44, "HISS": 0.39, "HSE06, relaxed": 0.45}], "agreement": {"margin": 0.05, "all methods": {"on_each_member's_sign": {"agree": 4, "disagree": 0, "too_close_to_tell": 2}, "on_each_pair's_order": {"agree": 13, "disagree": 0, "too_close_to_tell": 2}}, "HSE06 against r²SCAN": {"on_each_member's_sign": {"agree": 4, "disagree": 0, "too_close_to_tell": 2}, "on_each_pair's_order": {"agree": 13, "disagree": 0, "too_close_to_tell": 2}, "mean_difference": 0.102, "mean_absolute_difference_as_percent_of_the_mean_size": 58.1, "mean_absolute_difference_in_changes_between_members_as_percent_of_their_mean_size": 7.1}, "DD-PBE0 against r²SCAN": {"on_each_member's_sign": {"agree": 4, "disagree": 0, "too_close_to_tell": 2}, "on_each_pair's_order": {"agree": 13, "disagree": 0, "too_close_to_tell": 2}, "mean_difference": 0.0933, "mean_absolute_difference_as_percent_of_the_mean_size": 53.3, "mean_absolute_difference_in_changes_between_members_as_percent_of_their_mean_size": 6.7}, "HISS against r²SCAN": {"on_each_member's_sign": {"agree": 4, "disagree": 0, "too_close_to_tell": 2}, "on_each_pair's_order": {"agree": 13, "disagree": 0, "too_close_to_tell": 2}, "mean_difference": 0.035, "mean_absolute_difference_as_percent_of_the_mean_size": 23.8, "mean_absolute_difference_in_changes_between_members_as_percent_of_their_mean_size": 22.1}, "HSE06, relaxed against r²SCAN": {"on_each_member's_sign": {"agree": 3, "disagree": 0, "too_close_to_tell": 2}, "on_each_pair's_order": {"agree": 9, "disagree": 0, "too_close_to_tell": 1}, "mean_difference": 0.106, "mean_absolute_difference_as_percent_of_the_mean_size": 59.6, "mean_absolute_difference_in_changes_between_members_as_percent_of_their_mean_size": 4.0}}}, {"quantity": "the barrier of the lowest hop found at charge 0 (from H₂ to one H on metal and a hydroxyl), in eV", "methods_and_checks": ["Plane-wave PAW DFT, in periodic amorphous cells of about 72 metal atoms that a learned potential quenched and r²SCAN relaxed. r²SCAN found the structures, and the hybrids are single points there. DD-PBE0 has 1/ε∞ of exact exchange, and HISS is a double range-separated hybrid. \"HSE06, relaxed\" is no single point, but has each structure converged again in HSE06. At each charge DFT relaxed starting structures about the site, and for a full shell that stayed there a learned potential proposed more. The lowest form at the site was taken, which needn't be the lowest in the cell. Where hops were searched, it then settled, step by step, into any lower minimum that it reaches with its electrons kept, either over less than 0.2 eV or, if that minimum is no hop away, by a way no higher than its lowest hop. Values are for the settled form unless they say otherwise. Only intact H₂ was searched, and a split pair may lie lower. Its turning is treated as a harmonic vibration, which is crude in a wide void. A hop moves an O or H by over 1.5 Å to another site, or changes what an H is bonded to. It keeps any trapped electrons at every minimum and saddle on its way, and in r²SCAN has a barrier back of at least 0.15 eV. Its barrier is r²SCAN's highest saddle over the start, with no zero-point energy or correction for images. Where it has several, those within 0.1 eV of that one were tested too, and some lower ones, as where its prefactor is large. Its rate adds the waiting time over any of them that lengthens the wait by a quarter or more in some method. An untested one may still be the slowest. A rate is along that one way, and counts no time in any minimum but the start. A hop's end may fall further. A single hop may be undone, so these aren't the activation energies of diffusion. A hop is a site's lowest of its sort in r²SCAN, even where the defect would sooner ionise. A site has no value where none of that sort was converged, and may have none where its search suggests a lower one, so those that have one needn't be typical. Nor has it one in a method in which the hop is shallow, with a filled level at its start or a counted saddle over the conduction edge or within 0.3 eV of it. Against the RPA at the same structures, 36 barriers of defects with H were on average 12% lower in r²SCAN, and 7 to 8% in HSE06 and DD-PBE0, while HISS's scattered by 12%. For 24 of bare vacancies, the root mean square difference was 5% in HSE06 and DD-PBE0, 10% in r²SCAN and 14% in HISS. Converged again in cells eight times as large, in r²SCAN at the lower cutoff, 61 barriers moved by 0.10 eV (root mean square; 12% of their mean), and most where the defect rearranges the film widely. Nine more had saddles whose filled level lay over r²SCAN's conduction edge or within 0.3 eV of it, and at least four of those ionised. Even with their electrons kept at the defect, the nine fell by 25% on average (17% in HSE06 at those structures), and two by over 75%. We found no measured barrier or rate that is known to be this defect's, so these values are unchecked. Models of films' anneals and transistors' drift that were built on like calculations have missed their tests against measurements."], "members": [{"member": "cell 1, site 143", "r²SCAN": 0.35, "HSE06": 0.33, "DD-PBE0": 0.33, "HISS": 0.37}, {"member": "cell 2, site 165", "r²SCAN": 0.73, "HSE06": 0.72, "DD-PBE0": 0.73, "HISS": 0.81, "HSE06, relaxed": 0.72}, {"member": "cell 3, site 86", "r²SCAN": 0.54, "HSE06": 0.66, "DD-PBE0": 0.67, "HISS": 0.86, "HSE06, relaxed": 0.65}, {"member": "cell 5, site 124", "r²SCAN": 0.22, "HSE06": 0.24, "DD-PBE0": 0.24, "HISS": 0.3, "HSE06, relaxed": 0.24}, {"member": "cell 6, site 121", "r²SCAN": 0.42, "HSE06": 0.36, "DD-PBE0": 0.36, "HISS": 0.37, "HSE06, relaxed": 0.39}, {"member": "cell 7, site 91", "note": "Its defect led to a lower form of the cell.", "r²SCAN": 0.41, "HSE06": 0.42, "DD-PBE0": 0.43, "HISS": 0.51, "HSE06, relaxed": 0.42}], "agreement": {"margin": 0.05, "all methods": {"on_each_member's_sign": {"agree": 6, "disagree": 0}, "on_each_pair's_order": {"agree": 12, "disagree": 0, "too_close_to_tell": 3}}, "HSE06 against r²SCAN": {"on_each_member's_sign": {"agree": 6, "disagree": 0}, "on_each_pair's_order": {"agree": 13, "disagree": 0, "too_close_to_tell": 2}, "mean_difference": 0.01, "mean_absolute_difference_as_percent_of_the_mean_size": 9.0, "mean_absolute_difference_in_changes_between_members_as_percent_of_their_mean_size": 33.2}, "DD-PBE0 against r²SCAN": {"on_each_member's_sign": {"agree": 6, "disagree": 0}, "on_each_pair's_order": {"agree": 13, "disagree": 0, "too_close_to_tell": 2}, "mean_difference": 0.015, "mean_absolute_difference_as_percent_of_the_mean_size": 9.4, "mean_absolute_difference_in_changes_between_members_as_percent_of_their_mean_size": 34.8}, "HISS against r²SCAN": {"on_each_member's_sign": {"agree": 6, "disagree": 0}, "on_each_pair's_order": {"agree": 12, "disagree": 0, "too_close_to_tell": 3}, "mean_difference": 0.0917, "mean_absolute_difference_as_percent_of_the_mean_size": 24.3, "mean_absolute_difference_in_changes_between_members_as_percent_of_their_mean_size": 66.8}, "HSE06, relaxed against r²SCAN": {"on_each_member's_sign": {"agree": 5, "disagree": 0}, "on_each_pair's_order": {"agree": 9, "disagree": 0, "too_close_to_tell": 1}, "mean_difference": 0.02, "mean_absolute_difference_as_percent_of_the_mean_size": 7.8, "mean_absolute_difference_in_changes_between_members_as_percent_of_their_mean_size": 27.0}}}, {"quantity": "the barrier of the lowest hop found at charge 0 (H₂ moves to another place), in eV", "methods_and_checks": ["Plane-wave PAW DFT, in periodic amorphous cells of about 72 metal atoms that a learned potential quenched and r²SCAN relaxed. r²SCAN found the structures, and the hybrids are single points there. DD-PBE0 has 1/ε∞ of exact exchange, and HISS is a double range-separated hybrid. \"HSE06, relaxed\" is no single point, but has each structure converged again in HSE06. At each charge DFT relaxed starting structures about the site, and for a full shell that stayed there a learned potential proposed more. The lowest form at the site was taken, which needn't be the lowest in the cell. Where hops were searched, it then settled, step by step, into any lower minimum that it reaches with its electrons kept, either over less than 0.2 eV or, if that minimum is no hop away, by a way no higher than its lowest hop. Values are for the settled form unless they say otherwise. Only intact H₂ was searched, and a split pair may lie lower. Its turning is treated as a harmonic vibration, which is crude in a wide void. A hop moves an O or H by over 1.5 Å to another site, or changes what an H is bonded to. It keeps any trapped electrons at every minimum and saddle on its way, and in r²SCAN has a barrier back of at least 0.15 eV. Its barrier is r²SCAN's highest saddle over the start, with no zero-point energy or correction for images. Where it has several, those within 0.1 eV of that one were tested too, and some lower ones, as where its prefactor is large. Its rate adds the waiting time over any of them that lengthens the wait by a quarter or more in some method. An untested one may still be the slowest. A rate is along that one way, and counts no time in any minimum but the start. A hop's end may fall further. A single hop may be undone, so these aren't the activation energies of diffusion. A hop is a site's lowest of its sort in r²SCAN, even where the defect would sooner ionise. A site has no value where none of that sort was converged, and may have none where its search suggests a lower one, so those that have one needn't be typical. Nor has it one in a method in which the hop is shallow, with a filled level at its start or a counted saddle over the conduction edge or within 0.3 eV of it. Against the RPA at the same structures, 36 barriers of defects with H were on average 12% lower in r²SCAN, and 7 to 8% in HSE06 and DD-PBE0, while HISS's scattered by 12%. For 24 of bare vacancies, the root mean square difference was 5% in HSE06 and DD-PBE0, 10% in r²SCAN and 14% in HISS. Converged again in cells eight times as large, in r²SCAN at the lower cutoff, 61 barriers moved by 0.10 eV (root mean square; 12% of their mean), and most where the defect rearranges the film widely. Nine more had saddles whose filled level lay over r²SCAN's conduction edge or within 0.3 eV of it, and at least four of those ionised. Even with their electrons kept at the defect, the nine fell by 25% on average (17% in HSE06 at those structures), and two by over 75%. We found no measured barrier or rate that is known to be this defect's, so these values are unchecked. Models of films' anneals and transistors' drift that were built on like calculations have missed their tests against measurements."], "members": [{"member": "cell 1, site 143", "r²SCAN": 1.25, "HSE06": 1.2, "DD-PBE0": 1.2, "HISS": 1.21}, {"member": "cell 2, site 165", "r²SCAN": 0.54, "HSE06": 0.47, "DD-PBE0": 0.47, "HISS": 0.37, "HSE06, relaxed": 0.48}, {"member": "cell 3, site 86", "r²SCAN": 0.46, "HSE06": 0.47, "DD-PBE0": 0.47, "HISS": 0.5, "HSE06, relaxed": 0.47}, {"member": "cell 5, site 124", "r²SCAN": 2.0, "HSE06": 1.92, "DD-PBE0": 1.91, "HISS": 1.81, "HSE06, relaxed": 1.92}, {"member": "cell 6, site 121", "r²SCAN": 0.99, "HSE06": 0.93, "DD-PBE0": 0.93, "HISS": 0.89, "HSE06, relaxed": 0.91}], "agreement": {"margin": 0.05, "all methods": {"on_each_member's_sign": {"agree": 5, "disagree": 0}, "on_each_pair's_order": {"agree": 9, "disagree": 1}}, "HSE06 against r²SCAN": {"on_each_member's_sign": {"agree": 5, "disagree": 0}, "on_each_pair's_order": {"agree": 9, "disagree": 0, "too_close_to_tell": 1}, "mean_difference": -0.05, "mean_absolute_difference_as_percent_of_the_mean_size": 5.2, "mean_absolute_difference_in_changes_between_members_as_percent_of_their_mean_size": 5.3}, "DD-PBE0 against r²SCAN": {"on_each_member's_sign": {"agree": 5, "disagree": 0}, "on_each_pair's_order": {"agree": 9, "disagree": 0, "too_close_to_tell": 1}, "mean_difference": -0.052, "mean_absolute_difference_as_percent_of_the_mean_size": 5.3, "mean_absolute_difference_in_changes_between_members_as_percent_of_their_mean_size": 5.8}, "HISS against r²SCAN": {"on_each_member's_sign": {"agree": 5, "disagree": 0}, "on_each_pair's_order": {"agree": 9, "disagree": 1}, "mean_difference": -0.092, "mean_absolute_difference_as_percent_of_the_mean_size": 10.3, "mean_absolute_difference_in_changes_between_members_as_percent_of_their_mean_size": 15.6}, "HSE06, relaxed against r²SCAN": {"on_each_member's_sign": {"agree": 4, "disagree": 0}, "on_each_pair's_order": {"agree": 5, "disagree": 0, "too_close_to_tell": 1}, "mean_difference": -0.0525, "mean_absolute_difference_as_percent_of_the_mean_size": 5.8, "mean_absolute_difference_in_changes_between_members_as_percent_of_their_mean_size": 5.7}}}]}